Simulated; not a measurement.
{"formula": "Cd4TeSe3", "space_group": "R3m", "property": "point defect", "of": {"defect": "interstitial Se"}, "method": {"name": "HSE06 supercell at one k-point, with the atoms held where r²SCAN+rVV10 left them after a search in PBEsol, and corrected for its size", "program": "VASP 6.6.1, with our DFT code for the band gap and the permittivities, and pydefect 0.10.1 for the correction", "known_error": "This sort of defect wasn't checked systematically, but donors' levels deeper than 0.1 eV were 0.3 eV from measured ones on average, and anion vacancies' 0.5 eV."}, "notes": ["Charges from 0 to −2 were calculated, in a supercell of 56 atoms whose images lie 11.6 Å apart. There, at one mean-value k-point, away from Γ, VASP relaxed nine defect structures with PBEsol, and then, with r²SCAN+rVV10, the best at each charge that the defect held. A relaxation stops, often at its first step in the second functional, once it is predicted to gain under 4 meV more in the first or 8 meV in the second, and that gain is counted. One that runs out of steps may have up to 50 meV left. The size correction (after Kumagai and Oba) uses a static permittivity of 9.8 to 10.0 by axis, from our DFT code's perturbation theory with r²SCAN. That functional gives this crystal a direct gap of only 0.53 eV, so the permittivity is a rough one, from a coarse k-mesh that avoids the points of high symmetry.", "Only its likeliest places were calculated, so a lower one may have been missed. Only the nearest neighbours are listed, so longer bonds may be left out.", "The remaining notes are on the crystal's structure and ground state.", "The ground state's two gaps alone don't show whether spin–orbit coupling has inverted the bands.", "With spin–orbit coupling a gap in r²SCAN+rVV10 is usually too narrow, unless the bands are inverted, so it needn't be nearer the real one than the gap without."], "caution": "The crystal's structure or ground state is in some doubt; see the notes after the results.", "structure": {"cell": {"a": 4.388, "c": 42.991}, "sites": [["Cd", "3a", 0, 0, 0], ["Cd", "3a", 0, 0, 0.2419], ["Cd", "3a", 0, 0, 0.4943], ["Cd", "3a", 0, 0, 0.747], ["Te", "3a", 0, 0, 0.3074], ["Se", "3a", 0, 0, 0.0612], ["Se", "3a", 0, 0, 0.5559], ["Se", "3a", 0, 0, 0.8085]], "relaxed_in": "r²SCAN+rVV10", "starting_structure": "a calculated one from the Alexandria database"}, "values": {"host_band_gap_eV": 0.92, "stable_charges": [0], "further_charges_may_be_stable": true, "transition_levels": []}, "ground_state": {"method": "r²SCAN+rVV10", "program": "our DFT code", "energy_above_hull_meV_per_atom": 14, "magnetic_order": "none"}, "notes_on_the_results": {"notes": ["VASP then ran HSE06 on one of the defect's structures and on the perfect cell, with the atoms held. Those are the states that were stable in r²SCAN or might become so, and the hybrid hasn't tested any other charge. The valence-band top is the perfect cell's highest level, moved by r²SCAN's step from its k-point to the true top, and the gap of 0.9 eV is HSE06's by our DFT code. These values leave out spin–orbit coupling, which narrows the ground state's gap by 0.26 eV.", "The defect is neutral at every Fermi level, with no level found in the gap. No positive state was found to be stable in the gap. No negative state was found to be stable in the gap.", "Counting from the valence-band top, the study from r²SCAN+rVV10's energies, in the same gap, has no level in the gap.", "At a charge of 0, it has 1 Se at 2.41 Å and 2 Cd at 2.62 to 2.69 Å, and one Se atom has moved 1.3 Å away from it.", "No run was made at a positive charge, since the search stops where PBEsol shows no level of the defect's own for more holes, so such a state isn't ruled out.", "The remaining notes are on the crystal's structure and ground state.", "Another structure of this formula, one from the Materials Project in space group Pmm2, lies 6 meV per atom below the crystal.", "In r²SCAN+rVV10, a gap as narrow as this crystal's is often half the real one, or less."]}, "run_times": {"this_property": ["Our DFT code, r²SCAN single point, 2 runs (8 atoms): 10 s (49 k-points) and 12 s (196 k-points) on 4 vCPUs (AMD EPYC).", "Our DFT code, r²SCAN single point with band energies, 3 runs (8 atoms): from 11 s (100 k-points, bands at 4 k-points) to 22 s (98 k-points, bands at 59 k-points) on 4 vCPUs (AMD EPYC), summing to 45 s.", "Our DFT code, HSE06 single point (8 atoms, 100 k-points): 40 min on 16 vCPUs (AMD EPYC).", "Our DFT code, r²SCAN DFPT permittivity and Born charges with their ground state (8 atoms, 49 k-points): 7.3 min on 4 vCPUs (AMD EPYC).", "Our DFT code, r²SCAN DFPT Γ-point phonons with their ground state (8 atoms, 49 k-points): 9.7 min on 16 vCPUs (AMD EPYC).", "pydefect, finite-size charge corrections, 6 runs: 2 to 3 s each on 4 vCPUs, summing to 13 s.", "Its runs, timed or not, include those on the perfect crystal, and the semilocal search for the defect's structures."]}}